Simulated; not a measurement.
{"title": "Diffusion of O through WC, as an interstitial", "series": ["Light impurities in WC, between the sites", "O in conducting carbides, between the sites"], "method": "Plane-wave PAW DFT in VASP 6.6.1, in a neutral periodic cell of the ideal crystal, of fixed size, with no spin–orbit coupling. The supercells have no spin, though PBEsol tested the guest's main structures for a moment. The learned potentials PET-MAD-S 1.6 and PET-OMAD-S 1.0 proposed structures and shaped the optimiser's steps, and give none of the values. r²SCAN relaxed them with quicker settings: a coarse 2×2×2 k-mesh, a smearing of 0.2 eV, a cutoff of 400 eV, and softer PAW datasets, some with fewer semicore shells. Those also gave the guest's force constants, by central differences with the host held still. Its final energies are single points at 500 eV, with the recommended or harder datasets, on a 5×5×5 mesh in the coarse mesh's density (Harris's energy), extrapolated from a smearing of 0.1 eV to none. For those each structure was given any symmetry that it had within 0.1 Å, and stretched to those datasets' lattice, which was relaxed at 800 eV. r²SCAN+rVV10, PBEsol and RPBE gave single points at those structures on the coarse mesh, stretched to each one's own lattice (for r²SCAN+rVV10 only to first order, by the pressure), and take r²SCAN's correction for the mesh and its force constants. Each relaxed its own gases and elements.", "search": "Between them the potentials found 12 forms and tried 96 paths. r²SCAN's runs on those that could matter numbered 34 for single points, 1 for relaxations and 4 for searches for saddles. Each new saddle that converged was followed down to its ends. Twenty random cases were searched again, harder and from another seed but with the same potentials. They gave no path that was over 0.02 eV (1%) lower. The guest may push out a host atom that stays near, but the crystal has no other defect. In a real film, grain boundaries are often much faster than the lattice.", "definitions": "A migration barrier is the highest saddle of the lowest path found on which the guest can travel without end in those directions, over its lowest form. Directions are on the conventional cell's three axes. The diffusivity is a lone interstitial's, from harmonic transition-state theory for each hop found, summed over the crystal's network of them. It counts only the guest's own vibrations, and leaves out the host's, tunnelling, recrossing, expansion, melting and changes of phase. The theory fails where a barrier is under a few kT, and an error of 0.1 eV is 0.75 decades at 400 °C. The activation energy and D₀ are those of the tangent to ln D against 1/kT. The permeability is the interstitials' steady flux times a film's thickness, with 1 bar of each named gas on one side and no guest on the other. It assumes a dilute solution, surfaces in equilibrium with the gases, and that no compound of the guest forms, so under a reactive gas it's only a coefficient, to be scaled down to the guest's real activity. A relaxation volume is the defect's swelling of the crystal at a fixed shape: the rise in the cell's pressure times its volume, over the bulk modulus for an even scaling of the perfect crystal. A free crystal's can differ much where the crystal is anisotropic or its atoms shift under pressure, and a small one even in sign. The strain energy is roughly what the even swelling would release, and hasn't been taken off.", "known_errors": "The main method was set against measurements of B, C, N or O in compounds: 1 of its activation energies was off by 8% (0.17 eV too high). That had too few cases for a verdict. Any other quantity here is unchecked. In tests, a still finer mesh moved barriers by up to 0.04 eV (3%) in eight cases, harder datasets at 600 eV by up to 0.01 eV (1%) in six, and a self-consistent density by as much in five. The fine mesh's own correction can be 0.2 eV (about 10%), so the path that the coarse one chose may not be quite the lowest. The cell's size wasn't tested. Relaxation volumes come from the coarse mesh, and were up to 12% off for five interstitials, and probably about 20% for copper's vacancy, though one doubtful test gave 50%. A hop that seemed to lie well under the highest had only one single point, which can miss its top.", "host": {"name": "WC", "structure": "WC type", "space_group": "P-6m2 (187)", "r²SCAN lattice constants, Å": [2.917, 2.917, 2.839], "r²SCAN bulk modulus, under a uniform stretch with no relaxation, GPa": 405, "supercell": "128 sites, about 11 Å or more from their images", "formation energy, eV per atom": {"r²SCAN": -0.21, "r²SCAN+rVV10": -0.21, "PBEsol": -0.23, "RPBE": -0.19}, "r²SCAN mean Bader charges, e": {"W": 1.43, "C": -1.43}}, "traps": "In r²SCAN, the C vacancy binds this guest by 6.69 eV. In r²SCAN, the W vacancy binds this guest by 4.29 eV. That vacancy isn't a plain one: with the guest a host atom leaves its site. With vacancies in equilibrium, r²SCAN has at most about 10^-32 of the guests as interstitials at 400 °C. So a measured diffusivity would be that much lower, unless the guest moves faster with vacancies, which wasn't calculated. Such traps lower the effective diffusivity, but not the steady permeation by interstitials.", "values": {"migration barrier in all three dimensions, eV": {"static": {"r²SCAN": 2.89, "r²SCAN+rVV10": 2.9, "PBEsol": 2.8, "RPBE": 2.76}, "with zero-point energies": {"r²SCAN": 2.84, "r²SCAN+rVV10": 2.85, "PBEsol": 2.75, "RPBE": 2.71}}, "agreement": "r²SCAN, r²SCAN+rVV10, PBEsol and RPBE put the lowest static barrier from 2.76 to 2.90 eV, a spread of 5% of r²SCAN's value.", "diffusivity in the fastest direction": {"direction, in r²SCAN at 400 °C": "All lie within 0.2 decades.", "log₁₀ D, with D in m²/s": {"100 °C": {"r²SCAN": -44.2, "r²SCAN+rVV10": -44.3, "PBEsol": -42.9, "RPBE": -42.4}, "400 °C": {"r²SCAN": -26.9, "r²SCAN+rVV10": -27.0, "PBEsol": -26.2, "RPBE": -25.9}, "800 °C": {"r²SCAN": -18.9, "r²SCAN+rVV10": -18.9, "PBEsol": -18.4, "RPBE": -18.3}}, "activation energy at 400 °C, eV": {"r²SCAN": 2.88, "r²SCAN+rVV10": 2.89, "PBEsol": 2.78, "RPBE": 2.75}, "log₁₀ D₀ at 400 °C, with D₀ in m²/s": {"r²SCAN": -5.3, "r²SCAN+rVV10": -5.3, "PBEsol": -5.3, "RPBE": -5.3}}, "diffusivity in the slowest direction": {"direction, in r²SCAN at 400 °C": "All lie within 0.2 decades.", "log₁₀ D, with D in m²/s": {"100 °C": {"r²SCAN": -44.3, "r²SCAN+rVV10": -44.4, "PBEsol": -43.0, "RPBE": -42.6}, "400 °C": {"r²SCAN": -27.0, "r²SCAN+rVV10": -27.1, "PBEsol": -26.3, "RPBE": -26.1}, "800 °C": {"r²SCAN": -19.0, "r²SCAN+rVV10": -19.0, "PBEsol": -18.6, "RPBE": -18.4}}, "activation energy at 400 °C, eV": {"r²SCAN": 2.88, "r²SCAN+rVV10": 2.89, "PBEsol": 2.78, "RPBE": 2.75}, "log₁₀ D₀ at 400 °C, with D₀ in m²/s": {"r²SCAN": -5.5, "r²SCAN+rVV10": -5.5, "PBEsol": -5.5, "RPBE": -5.5}}, "log₁₀ of the permeability in the fastest direction, in atoms m⁻¹ s⁻¹": {"under O₂": {"100 °C": {"r²SCAN": -48.7, "r²SCAN+rVV10": -47.4, "PBEsol": -48.3, "RPBE": -53.3}, "400 °C": {"r²SCAN": -18.9, "r²SCAN+rVV10": -18.2, "PBEsol": -18.7, "RPBE": -21.4}, "800 °C": {"r²SCAN": -5.0, "r²SCAN+rVV10": -4.6, "PBEsol": -4.9, "RPBE": -6.6}}, "under H₂O and H₂": {"100 °C": {"r²SCAN": -77.0, "r²SCAN+rVV10": -75.7, "PBEsol": -78.6, "RPBE": -80.0}, "400 °C": {"r²SCAN": -33.4, "r²SCAN+rVV10": -32.7, "PBEsol": -34.3, "RPBE": -35.1}, "800 °C": {"r²SCAN": -13.1, "r²SCAN+rVV10": -12.6, "PBEsol": -13.7, "RPBE": -14.2}}}}, "the lowest form, in r²SCAN": {"form": "The guest lies 1.68 Å from the nearest site, which is one of W.", "guest's nearest atoms' distances, Å": {"W": [1.86, 1.86, 1.86], "C": [2.31, 2.31, 2.31, 2.31, 2.31, 2.31]}, "guest's Bader charge, e": -1.09, "guest's Bader volume, Å³": 6.7, "quanta of the guest's vibrations, meV": [53, 115, 115], "relaxation volume, Å³": 9.5, "strain energy of the fixed cell, eV": 0.09, "atoms around the guest (x y z from it, Å)": "W -1.61 -0.93 0.00; W 1.61 -0.93 0.00; W 0.00 1.86 0.00; C -1.54 0.89 1.48; C -1.54 0.89 -1.48; C 1.54 0.89 1.48; C 1.54 0.89 -1.48; C 0.00 -1.78 1.48; C 0.00 -1.78 -1.48; W -1.46 -0.84 2.83; W -1.46 -0.84 -2.83; W 1.46 -0.84 2.83; W 1.46 -0.84 -2.83; W 0.00 1.69 2.83; W 0.00 1.69 -2.83; W -2.92 1.69 0.00; W 2.92 1.69 0.00; W 0.00 -3.38 0.00"}, "the highest saddle for travel in all three dimensions, in r²SCAN": {"on a hop in which": "the guest moves 2.02 Å", "form": "The guest lies 1.31 Å from the nearest site, which is one of C.", "guest's nearest atoms' distances, Å": {"C": [1.49], "W": [1.88]}, "guest's Bader charge, e": -1.14, "guest's Bader volume, Å³": 7.0, "quanta of the guest's vibrations across the path, meV": [72, 109], "relaxation volume, Å³": 9.4, "strain energy of the fixed cell, eV": 0.08, "atoms around the guest (x y z from it, Å)": "C 1.36 0.24 -0.57; W -0.51 1.54 0.94; W 1.22 -1.33 0.84; C -2.02 0.52 -0.65; C -0.37 -2.18 -0.64; W -1.87 -1.22 0.81; W -0.43 1.31 -2.02; C 1.10 0.49 2.26; W 1.11 -1.30 -2.05; C -1.87 0.50 2.25; W -1.86 -1.22 -2.01; W 2.56 1.31 0.86; C -0.38 -2.05 2.23; C -0.41 3.00 -0.59; C 2.59 -2.13 -0.60; W 2.52 1.31 -2.02"}, "path": {"about": "These hops can be repeated without end, with any steps between forms that differ by under 0.35 Å, which are taken to have no barrier and aren't listed. Energies here are r²SCAN's with the quicker settings, which can be 0.1 eV or more off, over form A, which is the lowest. A form with no energy wasn't fully relaxed in DFT, and its shape may be a learned potential's.", "forms": {"A": {"energy, eV": 0.0, "form": "The guest lies 1.68 Å from the nearest site, which is one of W.", "guest's nearest atoms' distances, Å": {"W": [1.86, 1.86, 1.86], "C": [2.31, 2.31, 2.31, 2.31, 2.31, 2.31]}}, "B": {"energy, eV": null, "form": "The guest lies 0.75 Å from the nearest site, which is one of C. Site with no atom of its own within 0.7 Å: C (0.8 Å from the guest). An atom of C (1.3 Å from the guest) lies off the sites, or shares one.", "guest's nearest atoms' distances, Å": {"C": [1.32]}}}, "hops": [{"from": "A", "to": "B", "in which": "the guest moves 2.02 Å", "top, eV": 2.88}, {"from": "B", "to": "A", "in which": "the guest moves 2.02 Å", "top, eV": 2.88}]}, "run_times": ["a perfect crystal, relaxed in r²SCAN in VASP, 4 runs (1 to 2 atoms): 68 to 289 s each on 32 vCPUs (AMD EPYC, Intel Xeon).", "a perfect crystal, relaxed in PBEsol in VASP, 3 runs (1 to 2 atoms): 49 to 114 s each on 32 vCPUs (AMD EPYC).", "a perfect crystal, relaxed in RPBE in VASP, 3 runs (1 to 2 atoms): 35 to 168 s each on 32 vCPUs (AMD EPYC, Intel Xeon).", "a perfect crystal, relaxed in r²SCAN+rVV10 in VASP, 3 runs (1 to 2 atoms): 68 to 114 s each on 32 vCPUs (AMD EPYC).", "a reference gas, relaxed in r²SCAN in VASP, with its vibrations, 3 runs (2 to 3 atoms): 197 to 478 s each on 16 vCPUs (AMD EPYC).", "a reference gas, relaxed in PBEsol in VASP, with its vibrations, 3 runs (2 to 3 atoms): 195 to 297 s each on 16 vCPUs (AMD EPYC, Intel Xeon).", "a reference gas, relaxed in RPBE in VASP, with its vibrations, 3 runs (2 to 3 atoms): 90 to 297 s each on 16 vCPUs (AMD EPYC, Intel Xeon).", "a reference gas, relaxed in r²SCAN+rVV10 in VASP, with its vibrations, 3 runs (2 to 3 atoms): 550 to 1,077 s each on 16 vCPUs (AMD EPYC).", "single points in r²SCAN and r²SCAN+rVV10 in VASP, with Bader charges by critic2, and r²SCAN's levels on the fine mesh, 3 runs (128 to 129 atoms): 2,934 to 8,809 s each on 32 vCPUs (AMD EPYC).", "a PBEsol single point in VASP, on the coarse mesh, 3 runs (128 to 129 atoms): 631 to 1,118 s each on 16 vCPUs (AMD EPYC, Intel Xeon).", "a RPBE single point in VASP, on the coarse mesh, 3 runs (128 to 129 atoms): 818 to 1,200 s each on 16 vCPUs (AMD EPYC, Intel Xeon).", "a search for forms and paths with the learned potential PET-MAD-S 1.6, which only proposes structures (129 atoms): 2,860 s on 8 vCPUs (AMD EPYC).", "a search for forms and paths with the learned potential PET-OMAD-S 1.0, which only proposes structures (129 atoms): 1,132 s on 8 vCPUs (AMD EPYC).", "the choice of the next runs, with any further paths from the learned potential PET-MAD-S 1.6, 13 runs: 1 to 5 s each on 4 vCPUs (AMD EPYC, Intel Xeon).", "a r²SCAN single point in VASP, to screen a proposed structure, 34 runs (129 atoms): 570 to 1,873 s each on 16 vCPUs (AMD EPYC, Intel Xeon).", "a r²SCAN relaxation in VASP, with the guest's force constants (129 atoms): 2,310 s on 32 vCPUs (AMD EPYC).", "a r²SCAN search for a saddle in VASP, with the guest's force constants and a descent to its ends, 3 runs (129 atoms): 1,499 to 4,228 s each on 32 vCPUs (AMD EPYC).", "a r²SCAN search for a saddle in VASP, from an elastic band, with the guest's force constants and a descent to its ends (129 atoms): 15,821 s on 32 vCPUs (Intel Xeon).", "PBEsol single points in VASP, with and without spin, 2 runs (129 atoms): 1,128 to 2,137 s each on 16 vCPUs (AMD EPYC, Intel Xeon)."]}